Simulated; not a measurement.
{"formula": "Y6RhP2Se3", "space_group": "C2/m", "property": "optical response and colour of a metal", "method": {"name": "r²SCAN", "program": "dft", "known_error": "In our tests on 21 metals, its reflectance near 633 nm missed the measured one by 4 percentage points in the median, but by 19 to 28 in copper, TiN and AuAl₂, and in an earlier test by 38 in VN."}, "notes": ["The spectrum is that of independent particles, without local fields or spin–orbit coupling. The free electrons' damping isn't calculated, but taken as 0.1 eV. The transitions between bands are smeared by 0.1 eV, and their lifetimes, which would smooth peaks and dips, are left out.", "A reflectance is a flat surface's at normal incidence, and the colour is that of its mirror reflection in daylight. They and ε are means over polarisations. The film is free-standing and has that mean ε, and the sunlight is AM1.5G. The sphere is far smaller than the wavelength, and a value for a range is a mean over photon energy.", "The lowest plasmon is taken as the first energy at which ε₁ rises through zero with an ε₂ under 2, or under 5 if that zero is sharp. The strongest peak of energy loss can lie far higher. Over 8 eV ε₁ often grazes zero, so the plasmon can be many eV wide, and another zero could have counted. Its energy hasn't been tested against measurement."], "structure": {"cell": {"a": 17.749, "b": 4.021, "c": 8.202, "beta": 104.12}, "sites": [["Y", "4i", 0.1603, 0, 0.0935], ["Y", "4i", 0.1716, 0, 0.5721], ["Y", "4i", 0.4966, 0, 0.7628], ["Rh", "2a", 0, 0, 0], ["P", "4i", 0.3332, 0, 0.6647], ["Se", "2c", 0, 0, 0.5], ["Se", "4i", 0.3305, 0, 0.168]], "relaxed_in": "r²SCAN", "starting_structure": "a calculated one from the Alexandria database"}, "values": {"unscreened_plasma_energy_of_free_electrons_eV": 2.22, "least_unscreened_plasma_energy_over_polarisations_eV": 1.72, "polarisation_of_plasmon_and_onset": "in the direction in which the crystal conducts best", "lowest_plasmon_eV": 15.99, "interband_onset_eV": null, "reflectance_percent": {"450 nm": 30, "550 nm": 33, "633 nm": 28, "650 nm": 26}, "permittivity_at_633_nm": {"ε1": 7.3, "ε2": 5.4}, "interband_ε2": {"0.5 eV": 50, "0.75 eV": 24, "1 eV": 11, "1.25 eV": 6.5, "1.5 eV": 3.7, "2 eV": 5.8, "3 eV": 7.3, "5 eV": 8.5}, "colour_CIELAB": {"L*": 63, "a*": -5, "b*": 1, "C*": 6}, "sunlight_absorbed_by_an_opaque_piece_percent": 60, "daylight_through_a_10_nm_film_percent": 47, "width_of_hyperbolic_range_eV": 0.0, "absorption_of_a_small_sphere_in_water_um2_per_um3": {"400 to 700 nm": 14, "700 to 1350 nm": 15}, "mean_interband_ε2_from_800_to_2500_nm": 16}, "ground_state": {"method": "r²SCAN", "program": "dft", "energy_above_hull_meV_per_atom": 44, "magnetic_order": "none"}, "notes_on_the_results": {"notes": ["The free electrons' plasma energy is 2.22 eV (2.5 along b, 2.3 perpendicular to the ab plane and 1.7 along a). The plasmon is given for light polarised in the direction in which the crystal conducts best. That polarisation's ε₁ first rises through zero at 1.49 eV, but with an ε₂ of 4.1 that is too damped to count as a plasmon. With such a loss a zero counts only if its width is under a fifth of its energy, and this one's width is 0.42 eV. The lowest zero that is sharp, or has little loss, is the plasmon at 15.99 eV.", "Up to 8 eV, the mean ε₂ of the transitions between bands has local peaks of 8.4 at 2.4 eV and 9.6 at 5.6 eV. For light polarised in the direction in which the crystal conducts best, the ε₂ of the transitions between bands is already over 1 at 0.3 eV, the lowest energy that is looked at, so no onset is given. A clear window, in which it stays under 1 just above the plasmon, is looked for only where the plasmon lies under 5 eV.", "At 633 nm, depending on the polarisation, the reflectance runs from 26 to 31%, a contrast of 5 points.", "Between 0.5 and 5 eV, a small sphere of it in water absorbs with its most prominent peak at 1.38 eV, where its cross-section for each volume is 25 μm² per μm³ and ε is −1.4 + 4.2i for the polarisation that absorbs most. By 5 eV that cross-section has risen further, to 36. The sphere's plasmon needs ε₁ near −3.5 and a small ε₂.", "From 5.88 eV to 6.68 eV, ε₁ is negative for one polarisation and positive for another, and that is the widest of several such stretches. But to count as hyperbolic it has to be larger in size than ε₂ in both, and no such range is 0.05 eV wide. Within that stretch it comes nearest at 6.28 eV, where ε is −1.4 + 8.0i along b and 0.53 + 6.8i at 34° from a."]}, "run_times": {"this_property": ["r²SCAN single point with independent-particle optics (12 atoms, 240 k-points, 120-point k-mesh for the optics, 187 bands, k·p interpolation between the k-points): 2.1 min on 16 vCPUs (Intel Xeon)."]}}